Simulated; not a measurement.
{"property": "capture of carriers at a defect's level", "host": "wurtzite GaN", "formula": "GaN", "space_group": "P6_3mc", "defect": "F on a site of N next to Fe on a site of Ga", "symbol": "F_N–Fe_Ga", "level": "(+2/+1)", "series": ["Capture at the levels of F_N–Fe_Ga in wurtzite GaN", "Capture at the (+2/+1) level of F_N in wurtzite GaN, alone and with a neighbouring defect", "Capture at the (+2/+1) level of Fe_Ga in wurtzite GaN, alone and with a neighbouring defect"], "method": "Every value is calculated by DFT, and not measured, in our plane-wave PAW DFT code. Each is under its method's name: the screened hybrid HSE06; DD-r²SCAN, which is r²SCAN with a share of 1/ε∞ = 0.184 of unscreened exact exchange; the middle-range hybrid HISS; or plain r²SCAN, whose gap is too narrow. The cell has 156 sites, on r²SCAN's lattice, with one mean-value k-point and smooth cutoffs centred on 510 eV (HSE06 and HISS) and 570 eV (DD-r²SCAN and r²SCAN). Each charge's start came from a search of many sites, shapes and spins in r²SCAN and HSE06, on an earlier build. HSE06 relaxed those starts. To find two states that a downhill path joins, one charge's structure is then given the other charge and relaxed. Each method relaxed both states at those spins, and followed each along the line through the minima, with closed shells kept unpolarised. Lower electronic states were searched for at both minima's structures, and not at the other points. The points take a looser SCF tolerance than the default, which moved a test's energy by under 0.2 meV. Where the carrier leaves its orbital on the defect, the difference of the two curves is extended as a straight line. Levels have Kumagai and Oba's correction (Phys. Rev. B 89, 195205), and count from that method's own band edges. The ions beyond the cell are added, as a second vibration that a point charge displaces, to the relaxation energies, Huang–Rhys factors, light, barriers and cross-sections. Cross-sections follow Alkauskas, Yan and Van de Walle (Phys. Rev. B 90, 075202), on each method's anharmonic curves. All take HSE06's electron–phonon coupling with the bands within 26 meV of the edge, uncorrected for the cell's charge, and a point charge's Sommerfeld factor at HSE06's harmonic mean mass. That analysis is by our own code. There is no spin–orbit coupling, dispersion term, vibrational entropy or narrowing of the gap by vibrations.", "lab_check": {"result": "This kind missed most of the marks that were set before it was compared with measurements. Only its levels passed. The figures are HSE06's, mostly for Si, Ge and GaN, and no gate oxide or silicon nitride was checked.", "levels": "Passed in HSE06 and DD-r²SCAN, and missed in the other two. 55 of 57 were found, and missed by 0.13 eV on average (10% of the gap), and by up to 0.67. DD-r²SCAN's missed by 0.13, HISS's by 0.18 and r²SCAN's by 0.28. Differences within a host missed by 0.14 eV, which is 90% of their mean size, though those over 0.2 eV had the right sign in 93% of pairs. The only three in oxides (Ga₂O₃ and ZnO) were all about 0.4 eV too shallow (34 to 71% of their depth). HSE06's gaps of GaN and AlN are 8% too narrow, and the other hybrids' 5 to 16% too wide. Oxides' gaps may be further off.", "relaxation_energies": "Missed. 20 were too large by 0.17 eV on average (53% of the measured mean), as an offset and not a factor, and the other hybrids' were larger still. In GaN about 0.07 eV of that comes from how the measured ones are defined. Changes within a host were good to 28%, and those over 0.1 eV had the right sign in 96% of pairs. Ten phonon energies were 37% too low, largely as they leave out the ions beyond the cell.", "light": "Missed. All 16 energies were too low, by 0.45 eV on average (17%; DD-r²SCAN's missed by 12% and HISS's by 11%) and by up to 1.3 in ZnO, though changes over 0.2 eV within a host all had the right sign. Ten widths in GaN were within 11% on average, but their order was unreliable.", "cross_sections": "Missed badly. 30 of 44 got a value. The 16 that release under three times their relaxation energy were off by a median factor of 10, and by up to 10⁵. The other 14 were off by a median factor of about 6,000, and by up to 10¹⁰ or more, nearly all too low, as were all 7 at attractive centres.", "barriers": "Missed. The cross-sections' own had a value for only 11, which missed by 0.02 eV on average, or as much as their size. Of the 16 classical barriers on the curves, 8 were under 0.1 eV, and the rest were 0.12 to 2.3 eV. So a high barrier or a small cross-section here doesn't show that the real capture is slow."}, "known_error": "A random sample, of 69 levels of 25 defects, was repeated in HSE06 in a cell about twice as large, at one k-point. In gaps over 2 eV the levels moved by 0.3% of the gap on average, the relaxation energies by 1.5% of their mean and the barriers by 5% of theirs. In narrower gaps those were 1.3%, 7% and 27%, the last mostly in a few cases. Cross-sections typically moved under twofold, but at worst by over 10⁵ (in Ge). By the later, fuller set of those repeats, about one in nine distances between the minima, and one in seven Huang–Rhys factors, moved by 10% or more. Searching 26 crossings in all coordinates changed their barriers by about 20% of their mean, and lowered 5 by over 0.1 eV. In a small cell, VASP's HSE06 repeated 172 sums of the two relaxation energies to 0.3% of their mean in the wider gaps, and to 0.5% in the narrower. In one more it ended in another electronic state, and was 55% higher. A barrier that rests on an extended curve is rough. Searching 61 defects again, with three times the random moves, found a lower state at 7 of their 183 stable charges (4%).", "definitions": "Q is the mass-weighted distance along the straight line from the higher charge's minimum (x = 0) to the lower's (x = 1). A charge's relaxation energy is its energy at the other's structure above its own minimum. Its phonon energy is from the cell's curvature along Q about that minimum, and its Huang–Rhys factor counts the phonons in its relaxation. A barrier on the curves is the least classical energy at which the two states meet, with the carrier at its band's edge. Tunnelling or a crossing off the line can make a real activation energy far lower, and a repulsive centre's field adds to it. Marcus's is (released − λ)²/4λ, for the mean relaxation energy λ, where the two are within twofold. A capture is inverted if it releases more than the final charge's relaxation energy. Light's energies are vertical ones, between the level and that band's edge. They're given where they lie in the gap and both charges keep the carrier on the defect, and don't show that it glows. A width is at half height, for a Gaussian. It takes one vibration along the line for all those in the cell, and so is narrower than they would give wherever soft and stiff ones both take part. A cross-section is for direct capture by many phonons alone, into one final structure, and is the coefficient over √(3kT/m), with the density-of-states mass. It leaves out capture through excited or hydrogen-like states, other vibrations, Auger capture and light, so a real one can be far larger. The carrier is taken to be in its band, though many oxides trap holes by themselves. A host's atom between the sites, with an empty site beside it, has sometimes just swung aside by about 1 Å, with its bonds whole. A small v is a vacancy.", "notes_with_values_in_HSE06_unless_they_name_another_method": ["Some of these results are doubtful; see the notes after them."], "band_gap_eV": {"HSE06": 3.21, "DD-r²SCAN": 3.69, "HISS": 4.06, "r²SCAN": 2.36}, "level_above_valence_band_eV": {"HSE06": 1.07, "DD-r²SCAN": 1.35, "HISS": 1.15, "r²SCAN": 0.74}, "distance_between_the_minima_u½Å": {"HSE06": 2.71, "DD-r²SCAN": 2.82, "HISS": 2.63, "r²SCAN": 2.78}, "longest_move_of_an_atom_Å": {"HSE06": 0.31, "DD-r²SCAN": 0.33, "HISS": 0.32, "r²SCAN": 0.3}, "part_of_each_relaxation_energy_from_ions_beyond_the_cell_eV": 0.14, "states": [{"charge": 2, "net_spin_μB": 5, "structure_in_HSE06": "One F lies on a 4-fold site of N, with 1 Fe at 2.10 Å and 3 Ga at 2.21 to 2.32 Å. One Fe lies on a 4-fold site of Ga, with 3 N at 1.91 to 1.92 Å and 1 F at 2.10 Å. Those two atoms are 2.10 Å apart.", "relaxation_energy_eV": {"HSE06": 0.78, "DD-r²SCAN": 0.81, "HISS": 0.83, "r²SCAN": 0.71}, "phonon_energy_meV": {"HSE06": 35, "DD-r²SCAN": 35, "HISS": 37, "r²SCAN": 33}, "Huang_Rhys_factor": {"HSE06": 20.0, "DD-r²SCAN": 21.0, "HISS": 20.0, "r²SCAN": 19.0}}, {"charge": 1, "net_spin_μB": 4, "structure_in_HSE06": "One F lies 0.33 Å from a 4-fold site of N, with 3 Ga at 2.08 to 2.14 Å and 1 Fe at 2.68 Å. One Fe lies 0.41 Å from a 4-fold site of Ga, with 3 N at 1.94 to 1.95 Å. Those two atoms are 2.68 Å apart.", "relaxation_energy_eV": {"HSE06": 0.86, "DD-r²SCAN": 0.92, "HISS": 0.87, "r²SCAN": 0.88}, "phonon_energy_meV": {"HSE06": 30, "DD-r²SCAN": 30, "HISS": 32, "r²SCAN": 29}, "Huang_Rhys_factor": {"HSE06": 25.0, "DD-r²SCAN": 27.0, "HISS": 25.0, "r²SCAN": 27.0}}], "electron_capture": {"reaction": "F_N–Fe_Ga(+2) + e⁻ → F_N–Fe_Ga(+1)", "centre": "attractive", "energy_released_eV": {"HSE06": 2.14, "DD-r²SCAN": 2.34, "HISS": 2.91, "r²SCAN": 1.63}, "barrier_rests_on_an_extended_curve_in": "HSE06, DD-r²SCAN, HISS and r²SCAN", "Marcus's_barrier_eV": {"HSE06": 0.54, "DD-r²SCAN": 0.63, "HISS": 1.23, "r²SCAN": 0.22}, "emitted_light_eV": {"HSE06": 1.29, "DD-r²SCAN": 1.42, "HISS": 2.03, "r²SCAN": 0.75}, "absorbed_light_that_frees_the_carrier_eV": {"HSE06": 2.92, "DD-r²SCAN": 3.15, "HISS": 3.74, "r²SCAN": 2.34}, "doubts_on_the_cross_section": "An attractive centre often captures much faster through its hydrogen-like states.", "direct_multiphonon_cross_section_at_300_K_cm²": {"HSE06": 1.1e-19, "DD-r²SCAN": 2.1e-20, "HISS": "under 1e-24", "r²SCAN": 2.1e-16}, "in_HSE06": {"coupling_eV_per_u½Å": 0.015, "coupling_taken_at": "F_N–Fe_Ga(+1)", "Sommerfeld_factor_at_300_K": 15.0, "coefficient_at_300_K_cm³_per_s": 2.7e-12, "cross_section_cm²": {"150 K": 5.1e-20, "450 K": 3.1e-19}, "its_activation_energy_near_300_K_eV": 0.05}}, "hole_capture": {"reaction": "F_N–Fe_Ga(+1) + h⁺ → F_N–Fe_Ga(+2)", "centre": "repulsive", "energy_released_eV": {"HSE06": 1.07, "DD-r²SCAN": 1.35, "HISS": 1.15, "r²SCAN": 0.74}, "barrier_on_the_curves_eV": {"HSE06": 0.05, "HISS": 0.05, "r²SCAN": 0.0}, "Marcus's_barrier_eV": {"HSE06": 0.02, "DD-r²SCAN": 0.07, "HISS": 0.03, "r²SCAN": 0.0}, "emitted_light_eV": {"HSE06": 0.29, "DD-r²SCAN": 0.54, "HISS": 0.32}, "its_width_at_0_K_eV": {"DD-r²SCAN": 0.37}, "absorbed_light_that_frees_the_carrier_eV": {"HSE06": 1.93, "DD-r²SCAN": 2.27, "HISS": 2.03, "r²SCAN": 1.61}, "doubts_on_the_cross_section": "In HSE06 the curves cross close to the minimum at which the coupling was taken, where a coupling that is linear in the move vanishes, so the cross-section may be off tenfold or more, mostly by being too small.", "direct_multiphonon_cross_section_at_300_K_cm²": {"HSE06": 3.7e-19, "DD-r²SCAN": 5.4e-20, "HISS": 3.3e-19}, "its_range_among_the_hybrids_in_decades": 0.8, "in_HSE06": {"coupling_eV_per_u½Å": 0.016, "coupling_taken_at": "F_N–Fe_Ga(+1)", "Sommerfeld_factor_at_300_K": 0.0056, "coefficient_at_300_K_cm³_per_s": 3.7e-12, "cross_section_cm²": {"150 K": 4.5e-20, "450 K": 1.1e-18}, "its_activation_energy_near_300_K_eV": 0.07}}, "agreement_between_methods": {"the_level_lies": {"in the gap's lower half": "HSE06, DD-r²SCAN, HISS and r²SCAN"}, "the_lower_barrier_on_the_curves_is": {"the hole's": "HSE06, DD-r²SCAN, HISS and r²SCAN"}, "the_electron's_capture_is": {"inverted": "HSE06, DD-r²SCAN, HISS and r²SCAN"}, "the_hole's_capture_is": {"inverted": "HSE06, DD-r²SCAN, HISS and r²SCAN"}, "range_of_λ_among_the_hybrids_as_percent_of_its_mean": 6}, "atoms_in_HSE06": {"orbital_that_takes_the_carrier": "By Löwdin's projections at x = 0.5 and one k-point, which can make like atoms differ, it has 84% on Fe1 (mostly d), and 1% on the half of the atoms that is furthest from the defect.", "bonds_and_near_distances_that_change_most_Å_from_+2_to_+1": ["F1–Fe1 2.102 → 2.681", "Ga3–F1 2.323 → 2.142", "Ga1–F1 2.207 → 2.084", "Ga2–F1 2.207 → 2.085", "Ga5–N1 1.955 → 1.913", "N2–Ga4 1.954 → 1.913"], "columns": "atom | place at x = 0, in Å from the defect's middle | move to x = 1, in Å | moments at x = 0 and 1, in μB | Bader charges likewise", "nearest_atoms": ["F1 | 0.86 -0.50 -0.33 | 0.25 -0.14 -0.12 | 0.07 0.00 | -0.84 -0.84", "Fe1 | -0.86 0.50 0.33 | -0.22 0.13 0.09 | 4.07 3.55 | 1.64 1.21", "N1 | -2.35 -0.49 -0.35 | -0.06 -0.04 -0.03 | 0.18 0.09 | -1.65 -1.70", "N2 | -0.75 2.28 -0.35 | 0.01 0.08 -0.03 | 0.18 0.09 | -1.65 -1.70", "N3 | -0.75 0.43 2.24 | 0.00 0.00 0.09 | 0.18 0.09 | -1.65 -1.70", "Ga1 | 2.67 0.56 0.38 | -0.03 -0.03 -0.02 | 0.00 0.00 | 1.69 1.72", "Ga2 | 0.84 -2.59 0.38 | 0.01 0.04 -0.02 | 0.00 0.00 | 1.69 1.72", "Ga3 | 0.85 -0.49 -2.65 | 0.00 0.00 0.08 | 0.00 0.00 | 1.69 1.72", "Ga4 | 0.84 3.21 0.31 | -0.01 -0.01 -0.01 | 0.02 0.02 | 1.70 1.70", "Ga5 | -2.36 -2.33 0.31 | 0.00 0.01 -0.01 | 0.02 0.02 | 1.70 1.70"]}, "curves_in_HSE06": {"columns": "x | Q in u½Å | the cell's energy in eV above its own minimum, of F_N–Fe_Ga(+2) | of F_N–Fe_Ga(+1). Brackets mark a point that the curve leaves out, as one charge's electrons are changing their state there or before it, and a dash one that wasn't obtained.", "points": ["-0.97 | -2.63 | 2.696 | –", "-0.80 | -2.17 | 1.484 | (3.125)", "-0.60 | -1.63 | 0.659 | (2.098)", "-0.42 | -1.13 | 0.259 | (1.471)", "0.00 | 0.00 | 0.000 | (0.713)", "0.25 | 0.68 | 0.054 | 0.454", "0.50 | 1.35 | 0.190 | 0.202", "0.75 | 2.03 | 0.386 | 0.050", "1.00 | 2.71 | 0.633 | 0.000", "1.42 | 3.84 | 1.162 | 0.139", "1.87 | 5.06 | 1.908 | 0.599", "2.33 | 6.31 | 2.883 | 1.395", "2.82 | 7.65 | 4.184 | 2.589"]}, "host_crystal": {"primitive_cell_Å": ["3.1839 0.0000 0.0000", "-1.5920 2.7574 0.0000", "0.0000 0.0000 5.1846"], "supercell_matrix": [[3, -1, 1], [-2, -3, 2], [1, -2, -2]], "nearest_image_Å": 12.6, "means_over_directions_in_r²SCAN": {"optical_permittivity": 5.43, "static_permittivity": 9.95, "mean_longitudinal_optical_phonon_meV": 91}, "masses_of_one_band_and_valley_in_HSE06": {"electron": {"density_of_states": 0.2, "harmonic_mean": 0.2}, "hole": {"density_of_states": 1.4, "harmonic_mean": 0.51}}}, "notes_on_the_results": {"notes_with_values_in_HSE06_unless_they_name_another_method": ["In HSE06, DD-r²SCAN, HISS and r²SCAN the carrier changes its orbital on the defect between the minima. The curves keep to one orbital, so barriers beyond that change are less sure."]}, "run_times": ["HSE06 relaxation and search for lower electronic states in our DFT code, 3 runs (156 atoms): 31 to 56 s each on one H100.", "HSE06 in our DFT code: both charges' relaxations, the points of both curves, and the searches for lower electronic states (156 atoms): 341 s on one H100.", "HSE06 relaxation of the perfect supercell, and band edges in the primitive cell, in our DFT code (156 atoms): 16 s on one H200.", "HSE06 electron–phonon couplings with the band edges in our DFT code (156 atoms): 184 s on one H100.", "DD-r²SCAN in our DFT code: both charges' relaxations, the points of both curves, and the searches for lower electronic states (156 atoms): 449 s on one H100.", "DD-r²SCAN relaxation of the perfect supercell, and band edges in the primitive cell, in our DFT code (156 atoms): 23 s on one H200.", "HISS in our DFT code: both charges' relaxations, the points of both curves, and the searches for lower electronic states (156 atoms): 408 s on one H100.", "HISS relaxation of the perfect supercell, and band edges in the primitive cell, in our DFT code (156 atoms): 27 s on one H200.", "r²SCAN in our DFT code: both charges' relaxations, the points of both curves, and the searches for lower electronic states (156 atoms): 1,886 s on 32 vCPUs (AMD EPYC 9755).", "r²SCAN relaxation of the perfect supercell, and band edges in the primitive cell, in our DFT code (156 atoms): 24 s on 32 vCPUs (AMD EPYC)."]}